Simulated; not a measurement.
{"formula": "CoS2", "space_group": "Pa-3", "property": "vacancy", "of": {"defect": "Co vacancy", "charge": 0}, "method": {"name": "r²SCAN supercell, relaxed in a fixed cell", "program": "dft", "known_error": "In 25 pure metals the vacancy's energy was 0.3 eV from the measured one on average and up to 1.1 eV off; no alloy or metallic compound was checked, and of magnetic compounds only two oxides, whose O vacancies were 0.3 and 0.9 eV too high."}, "notes": ["It is in a ferromagnetic supercell of 48 atoms that repeats every 9.6 Å.", "In the compound the chemical potential of Co is at most its element's, and wherever it is lower, the vacancy costs less by as much.", "The remaining notes are on the crystal's structure and ground state.", "Without a U, r²SCAN can turn an insulating sulfide or selenide with moments into a metal, as r²SCAN did GaV₄S₈ in our tests, though most such metals had no gap in HSE06 either.", "r²SCAN can give a metal moments that are too large, or that the real one lacks, and can choose the wrong order."], "caution": "The crystal's structure or ground state is in some doubt; see the notes after the results.", "values": {"formation_energy_with_its_atom_put_in_its_element_eV": 1.59, "the_same_with_no_atom_moved_eV": 1.73, "element_as": "ferromagnetic fcc Co (space group Fm-3m, lower in r²SCAN than its usual form)", "change_of_net_moment_muB": -3.0}, "structure": {"cell": {"a": 5.528}, "sites": [["Co", "4a", 0, 0, 0], ["S", "8c", 0.3904, 0.3904, 0.3904]], "relaxed_in": "r²SCAN", "starting_structure": "a measured one from the Crystallography Open Database"}, "ground_state": {"method": "r²SCAN", "program": "dft", "energy_above_hull_meV_per_atom": 0, "magnetic_order": "ferromagnetic"}, "notes_on_the_results": {"notes": ["Relaxing moves the nearest atoms: 6 S by 0.06 Å outwards.", "A learned potential (PET-OMat) gave DFT its first guess, and found no other low minimum by pushing the atoms around this vacancy.", "The remaining notes are on the crystal's structure and ground state.", "The Co ions lie on a symmetry axis and, by a rough count from the net moment, may have their d level partly filled, and no run started from a Jahn–Teller distortion that alternates from ion to ion. So r²SCAN could have missed a gap that needs such a distortion, or an order of the orbitals or charges."]}, "run_times": {"this_property": ["The learned potential PET-OMat, relaxations of a supercell with a vacancy (47 atoms, 1 defect position): 30 s on 16 vCPUs (AMD EPYC).", "r²SCAN relaxation in a fixed cell, 2 runs (3×3×3 k-mesh, spin-polarised, 4 steps): 24 s (48 atoms) and 28 s (47 atoms) on 16 vCPUs (Intel Xeon).", "r²SCAN single point, 3 runs (spin-polarised): from 13 s (47 atoms, 3×3×3 k-mesh) to 2.2 min (47 atoms, 6×6×6 k-mesh) on 16 vCPUs (Intel Xeon), summing to 2.7 min.", "r²SCAN single point (12 atoms, 108 k-points, spin-polarised): 11 s on 4 vCPUs (Intel Xeon).", "Together these used 66 vCPU-minutes.", "Its runs, timed or not, include those on the perfect crystal, but not any shared ones behind its element's energy."]}}